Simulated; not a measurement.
{"series": "Crystals in Pnma with 4 Pd, 4 Si and 4 X in the primitive cell: Hall coefficients", "what_changes": "the element X, and at times its site or the structure's type", "about": "These values are gathered from the members' own records, and the series may have further members that aren't given here. A pair of members is compared in the methods that have both. The methods disagree on it if two put it in opposite orders, each by more than any stated margin, and it's otherwise too close to tell if one is within that margin. Signs are counted likewise. A percentage is null where the mean size is within the margin. Agreement between methods doesn't show that they're right.", "quantities": [{"quantity": "the mean weak-field Hall coefficient at 295 K, for equal mean free paths, in 1e-10 m³/C", "methods_and_checks": ["Plane-wave PAW DFT, on perfect crystals at zero pressure, some of which may really be disordered, or stable only at another pressure or temperature. The main method is r²SCAN. Every method takes the main one's 0 K lattice. The transport is semiclassical, and the scattering isn't calculated: all states are assumed to have equal paths. The mean is a third of the Hall tensor's trace, and is negative for electrons. Our Hall coefficients missed their lab check, which was fixed beforehand for equal paths. In 15 nonmagnetic compounds at room temperature, two of them silicides and none an aluminide, the main method's differed from the measured ones by a median 59%, with one sign wrong, and 5 of 14 elements' signs were wrong too. For equal times the compounds' differed by 57%, with no sign wrong. With the phonons' own scattering they differed by 39%, with no sign wrong, in the 14 that gave a value. Most of the measurements are of films or were read off figures, and three doubtful ones were left out. Other studies of three of our worst misses, which we looked for only afterwards, differ from those used by up to tenfold and lie nearer to ours, so these figures may overstate our errors up to twofold."], "members": [{"member": "ScPdSi (Pnma)", "note": "In HSE06 the program warned of a possible lower state, with a gap or unpaired spins, though true metals can get that warning too. None was searched for. In r²SCAN its ρλ differs 3.2-fold between directions, so a polycrystal's Hall coefficient can lie far from this mean.", "r²SCAN": 2.32, "PBEsol": 1.91, "LAK": 2.25, "HSE06": 3.46, "r²SCAN with spin–orbit coupling": 2.38}, {"member": "TiPdSi (Pnma)", "note": "For a field along at least one axis, the Hall coefficient's sign depends on the scattering.", "r²SCAN": 49.1, "PBEsol": 35.3, "LAK": 51.3, "HSE06": 73.0, "r²SCAN with spin–orbit coupling": 49.4}, {"member": "ZrPdSi (Pnma)", "note": "In LAK, HSE06 and r²SCAN with spin–orbit coupling its Fermi surface is small, so a slight shift of its bands or slight doping could change these values greatly. In r²SCAN its bands' parts of the mean Hall coefficient for equal paths nearly cancel, so unequal scattering could change even its sign.", "r²SCAN": -18.8, "PBEsol": -18.0, "LAK": -13.4, "HSE06": 3.47, "r²SCAN with spin–orbit coupling": -15.9}, {"member": "NbPdSi (Pnma)", "note": "In HSE06 the program warned of a possible lower state, with a gap or unpaired spins, though true metals can get that warning too. None was searched for. In r²SCAN its bands' parts of the mean Hall coefficient for equal paths nearly cancel, so unequal scattering could change even its sign.", "r²SCAN": -2.9, "PBEsol": -2.96, "LAK": -2.79, "HSE06": -3.39, "r²SCAN with spin–orbit coupling": -3.04}, {"member": "HfPdSi (Pnma)", "note": "In r²SCAN, PBEsol, LAK, HSE06 and r²SCAN with spin–orbit coupling its Fermi surface is small, so a slight shift of its bands or slight doping could change these values greatly. The mean Hall coefficient's sign depends on the scattering: r²SCAN's for equal paths is the opposite of that for equal times, and so may be wrong. In r²SCAN its bands' parts of the mean Hall coefficient for equal paths nearly cancel, so unequal scattering could change even its sign.", "r²SCAN": 23.2, "PBEsol": 8.24, "LAK": 33.2, "HSE06": 50.1, "r²SCAN with spin–orbit coupling": 15.8}], "agreement": {"margin": 0.05, "all methods": {"on_each_member's_sign": {"agree": 4, "disagree": 1}, "on_each_pair's_order": {"agree": 8, "disagree": 1, "too_close_to_tell": 1}}, "PBEsol against r²SCAN": {"on_each_member's_sign": {"agree": 5, "disagree": 0}, "on_each_pair's_order": {"agree": 10, "disagree": 0}, "mean_difference": -5.69, "mean_absolute_difference_as_percent_of_the_mean_size": 31.2, "mean_absolute_difference_in_changes_between_members_as_percent_of_their_mean_size": 28.0}, "LAK against r²SCAN": {"on_each_member's_sign": {"agree": 5, "disagree": 0}, "on_each_pair's_order": {"agree": 10, "disagree": 0}, "mean_difference": 3.53, "mean_absolute_difference_as_percent_of_the_mean_size": 18.5, "mean_absolute_difference_in_changes_between_members_as_percent_of_their_mean_size": 15.7}, "HSE06 against r²SCAN": {"on_each_member's_sign": {"agree": 4, "disagree": 1}, "on_each_pair's_order": {"agree": 8, "disagree": 1, "too_close_to_tell": 1}, "mean_difference": 14.7, "mean_absolute_difference_as_percent_of_the_mean_size": 77.6, "mean_absolute_difference_in_changes_between_members_as_percent_of_their_mean_size": 47.9}, "r²SCAN with spin–orbit coupling against r²SCAN": {"on_each_member's_sign": {"agree": 5, "disagree": 0}, "on_each_pair's_order": {"agree": 10, "disagree": 0}, "mean_difference": -0.856, "mean_absolute_difference_as_percent_of_the_mean_size": 11.2, "mean_absolute_difference_in_changes_between_members_as_percent_of_their_mean_size": 13.0}}}, {"quantity": "the mean weak-field Hall coefficient at 295 K, for equal relaxation times, in 1e-10 m³/C", "methods_and_checks": ["Plane-wave PAW DFT, on perfect crystals at zero pressure, some of which may really be disordered, or stable only at another pressure or temperature. The main method is r²SCAN. Every method takes the main one's 0 K lattice. The transport is semiclassical, and the scattering isn't calculated: all states are assumed to have equal times. The mean is a third of the Hall tensor's trace, and is negative for electrons. Our Hall coefficients missed their lab check, which was fixed beforehand for equal paths. In 15 nonmagnetic compounds at room temperature, two of them silicides and none an aluminide, the main method's differed from the measured ones by a median 59%, with one sign wrong, and 5 of 14 elements' signs were wrong too. For equal times the compounds' differed by 57%, with no sign wrong. With the phonons' own scattering they differed by 39%, with no sign wrong, in the 14 that gave a value. Most of the measurements are of films or were read off figures, and three doubtful ones were left out. Other studies of three of our worst misses, which we looked for only afterwards, differ from those used by up to tenfold and lie nearer to ours, so these figures may overstate our errors up to twofold."], "members": [{"member": "ScPdSi (Pnma)", "note": "In HSE06 the program warned of a possible lower state, with a gap or unpaired spins, though true metals can get that warning too. None was searched for. In r²SCAN its ρλ differs 3.2-fold between directions, so a polycrystal's Hall coefficient can lie far from this mean.", "r²SCAN": 4.24, "PBEsol": 3.97, "LAK": 4.17, "HSE06": 4.23, "r²SCAN with spin–orbit coupling": 4.32}, {"member": "TiPdSi (Pnma)", "note": "For a field along at least one axis, the Hall coefficient's sign depends on the scattering.", "r²SCAN": 5.33, "PBEsol": -2.23, "LAK": 5.01, "HSE06": 14.5, "r²SCAN with spin–orbit coupling": 5.29}, {"member": "ZrPdSi (Pnma)", "note": "In LAK, HSE06 and r²SCAN with spin–orbit coupling its Fermi surface is small, so a slight shift of its bands or slight doping could change these values greatly. In r²SCAN its bands' parts of the mean Hall coefficient for equal paths nearly cancel, so unequal scattering could change even its sign.", "r²SCAN": -42.3, "PBEsol": -39.0, "LAK": -38.5, "HSE06": -22.6, "r²SCAN with spin–orbit coupling": -35.2}, {"member": "NbPdSi (Pnma)", "note": "In HSE06 the program warned of a possible lower state, with a gap or unpaired spins, though true metals can get that warning too. None was searched for. In r²SCAN its bands' parts of the mean Hall coefficient for equal paths nearly cancel, so unequal scattering could change even its sign.", "r²SCAN": -4.54, "PBEsol": -4.63, "LAK": -4.37, "HSE06": -4.91, "r²SCAN with spin–orbit coupling": -4.03}, {"member": "HfPdSi (Pnma)", "note": "In r²SCAN, PBEsol, LAK, HSE06 and r²SCAN with spin–orbit coupling its Fermi surface is small, so a slight shift of its bands or slight doping could change these values greatly. The mean Hall coefficient's sign depends on the scattering: r²SCAN's for equal paths is the opposite of that for equal times, and so may be wrong. In r²SCAN its bands' parts of the mean Hall coefficient for equal paths nearly cancel, so unequal scattering could change even its sign.", "r²SCAN": -6.72, "PBEsol": -18.2, "LAK": 1.52, "HSE06": 19.7, "r²SCAN with spin–orbit coupling": -10.2}], "agreement": {"margin": 0.05, "all methods": {"on_each_member's_sign": {"agree": 3, "disagree": 2}, "on_each_pair's_order": {"agree": 6, "disagree": 4}}, "PBEsol against r²SCAN": {"on_each_member's_sign": {"agree": 4, "disagree": 1}, "on_each_pair's_order": {"agree": 9, "disagree": 1}, "mean_difference": -3.22, "mean_absolute_difference_as_percent_of_the_mean_size": 36.0, "mean_absolute_difference_in_changes_between_members_as_percent_of_their_mean_size": 34.9}, "LAK against r²SCAN": {"on_each_member's_sign": {"agree": 4, "disagree": 1}, "on_each_pair's_order": {"agree": 9, "disagree": 1}, "mean_difference": 2.36, "mean_absolute_difference_as_percent_of_the_mean_size": 20.0, "mean_absolute_difference_in_changes_between_members_as_percent_of_their_mean_size": 19.8}, "HSE06 against r²SCAN": {"on_each_member's_sign": {"agree": 4, "disagree": 1}, "on_each_pair's_order": {"agree": 7, "disagree": 3}, "mean_difference": 11.0, "mean_absolute_difference_as_percent_of_the_mean_size": 88.2, "mean_absolute_difference_in_changes_between_members_as_percent_of_their_mean_size": 69.0}, "r²SCAN with spin–orbit coupling against r²SCAN": {"on_each_member's_sign": {"agree": 5, "disagree": 0}, "on_each_pair's_order": {"agree": 10, "disagree": 0}, "mean_difference": 0.834, "mean_absolute_difference_as_percent_of_the_mean_size": 17.8, "mean_absolute_difference_in_changes_between_members_as_percent_of_their_mean_size": 20.4}}}, {"quantity": "the transverse magnetoresistance at 295 K, in 10 T and for a path of 10 nm, in %", "methods_and_checks": ["Plane-wave PAW DFT, on perfect crystals at zero pressure, some of which may really be disordered, or stable only at another pressure or temperature. The main method is r²SCAN. Every method takes the main one's 0 K lattice. The transport is semiclassical, and the scattering isn't calculated: all states are assumed to have equal paths. It's a mean over three axes at right angles, and has no lab check."], "members": [{"member": "ScPdSi (Pnma)", "note": "In HSE06 the program warned of a possible lower state, with a gap or unpaired spins, though true metals can get that warning too. None was searched for.", "r²SCAN": 1.6, "PBEsol": 1.8, "LAK": 1.7, "HSE06": 1.2, "r²SCAN with spin–orbit coupling": 2.3}, {"member": "TiPdSi (Pnma)", "r²SCAN": 4.4, "PBEsol": 4.0, "LAK": 4.4, "HSE06": 5.4, "r²SCAN with spin–orbit coupling": 5.0}, {"member": "ZrPdSi (Pnma)", "note": "In LAK, HSE06 and r²SCAN with spin–orbit coupling its Fermi surface is small, so a slight shift of its bands or slight doping could change these values greatly.", "r²SCAN": 4.3, "PBEsol": 4.3, "LAK": 4.6, "HSE06": 5.4, "r²SCAN with spin–orbit coupling": 6.4}, {"member": "NbPdSi (Pnma)", "note": "In HSE06 the program warned of a possible lower state, with a gap or unpaired spins, though true metals can get that warning too. None was searched for.", "r²SCAN": 2.5, "PBEsol": 2.6, "LAK": 2.5, "HSE06": 2.6, "r²SCAN with spin–orbit coupling": 3.4}, {"member": "HfPdSi (Pnma)", "note": "In r²SCAN, PBEsol, LAK, HSE06 and r²SCAN with spin–orbit coupling its Fermi surface is small, so a slight shift of its bands or slight doping could change these values greatly.", "r²SCAN": 6.0, "PBEsol": 6.0, "LAK": 6.2, "HSE06": 6.8, "r²SCAN with spin–orbit coupling": 7.2}], "agreement": {"margin": 0.01, "all methods": {"on_each_member's_sign": {"agree": 5, "disagree": 0}, "on_each_pair's_order": {"agree": 9, "disagree": 1}}, "PBEsol against r²SCAN": {"on_each_member's_sign": {"agree": 5, "disagree": 0}, "on_each_pair's_order": {"agree": 9, "disagree": 1}, "mean_difference": -0.02, "mean_absolute_difference_as_percent_of_the_mean_size": 3.7, "mean_absolute_difference_in_changes_between_members_as_percent_of_their_mean_size": 12.1}, "LAK against r²SCAN": {"on_each_member's_sign": {"agree": 5, "disagree": 0}, "on_each_pair's_order": {"agree": 9, "disagree": 1}, "mean_difference": 0.12, "mean_absolute_difference_as_percent_of_the_mean_size": 3.2, "mean_absolute_difference_in_changes_between_members_as_percent_of_their_mean_size": 7.5}, "HSE06 against r²SCAN": {"on_each_member's_sign": {"agree": 5, "disagree": 0}, "on_each_pair's_order": {"agree": 9, "disagree": 0, "too_close_to_tell": 1}, "mean_difference": 0.52, "mean_absolute_difference_as_percent_of_the_mean_size": 18.1, "mean_absolute_difference_in_changes_between_members_as_percent_of_their_mean_size": 36.4}, "r²SCAN with spin–orbit coupling against r²SCAN": {"on_each_member's_sign": {"agree": 5, "disagree": 0}, "on_each_pair's_order": {"agree": 9, "disagree": 1}, "mean_difference": 1.1, "mean_absolute_difference_as_percent_of_the_mean_size": 29.3, "mean_absolute_difference_in_changes_between_members_as_percent_of_their_mean_size": 32.7}}}]}